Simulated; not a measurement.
{"material": "AlN with In on 16.7% of the cation sites, with the dopants in quasi-random arrangement 2, stress-free", "wanted": "its permittivity, stiffness and piezoelectric constants", "series": ["AlN with 8 In on cation sites, in a cell of 48 formula units, stress-free: the dopants' arrangement changes", "AlN with 8 X on cation sites, in a cell of 48 formula units, with the dopants in quasi-random arrangement 2, stress-free: the element X changes", "AlN with n In on cation sites, in a cell of 48 formula units, with the dopants in quasi-random arrangement 2, stress-free: the number n changes"], "method": "Plane-wave PAW DFT in our DFT code, at 0 K, in a neutral periodic cell of 48 formula units, Al40In8N48, with a smooth cutoff centred at 570 eV (510 in HSE06). Structures were searched with the learned potential PET-MAD, and relaxed on the forces of r²SCAN+rVV10. The cations are in one fixed quasi-random arrangement. The cell's a and c are relaxed, and it keeps its hexagonal shape. Values in r²SCAN, PBEsol, LDA and HSE06 are each relaxed again in that functional, on its own lattice. Gaps are between the last filled and the first empty level on four k-points that include Γ, after a search for lower electronic states. Optical permittivities and Born charges are by perturbation theory, on k-points that our DFT code refines. The ions' harmonic response, the stiffness and the Berry phases are by finite differences on the k-point (¼, ¼, ¼), and in HSE06 on those four points.", "definitions": "Permittivities are relative and at fixed strain, stiffnesses are at fixed field, and piezoelectric constants are the proper ones. All are those of one domain, with no part from moving walls, hopping defects or a change of phase. Axis 3 is c, from a cation to the anion that it bonds along c, and the tensors are averaged about it. d33f = e33/C33 and e31f = e31 − e33·C13/C33 are a clamped film's, kt² = e33²/(e33² + ε₀·ε33·C33), and the sound speed is the longitudinal one at open circuit. The effective polar frequency is that at which one vibration with all the Born charges' strength would give the ions' part of the permittivity. The shifts are means along axis 3, for a field or a strain along it, and linearity is tested only there. Coordinations are Hoppe's effective ones.", "known_errors": ["Mean errors of r²SCAN+rVV10 against measurements at room temperature, with marks that were set beforehand: undoped wurtzites' stiffness, 5% on 15 values (mark 10%); undoped wurtzites' piezoelectric constants, 17% on 6 values (mark 20%); undoped wurtzites' static permittivity, 8% on 5 values (mark 15%); AlScN's stiffness, 5% on 14 values (mark 10%) and 8% on 6 changes with doping (mark 50%); AlScN's piezoelectric constants e, 10% on 11 values (mark 20%) and 22% on 2 changes with doping (mark 50%); AlScN's piezoelectric constants d, 13% on 7 values (mark 30%); d33 in wurtzite alloys other than AlScN, 57% on 4 values (mark 30%), which misses; their gain in d33, 37% on 6 changes with doping (mark 50%); AlN alloys' coupling, 36% on 7 values (mark 30%) and 65% on 2 changes with doping (mark 50%), which misses; AlN alloys' sound speed, 6% on 5 values (mark 7%) and 20% on 3 changes with doping (mark 50%); AlN alloys' static permittivity, 19% on 8 values (mark 20%); wurtzites' optical permittivity, 12% on 11 values (mark 10%) and 37% on 5 changes with doping (mark 50%), which misses.", "For AlN and its alloys alone, the sizes were off by these amounts: static permittivity −35 to +15% (9 values); constants e −13 to +24% (14 values); constants d −22 to +28% (9 values); coupling −4 to +94% (7 values); stiffness −16 to +14% (19 values); optical permittivity −6 to −3% (3 values).", "Most alloys' measured values are films' or resonators', and laboratories differ by up to about half, so that error may not all be the method's. Strained films, GaN's piezoelectric constants and hosts other than AlN, GaN and ZnO weren't checked against measurements.", "Against denser k-meshes, in three alloys, the semilocal permittivities, stiffnesses and e33 moved by 0.2% at most, and the shears' e by under 2%.", "In 8 polar cells VASP, along our DFT code's patterns of shifts, differed on average by 12.6% in the ions' part of ε33, 1.2% in e33 and 0.3% in C33.", "In 12 nitride alloys, the standard deviation between two or three quasi-random arrangements was 0 to 8% in e33, 1 to 12% in d33f and 0 to 5% in ε33."], "phases": {"wurtzite": {"static_permittivity_33": {"r²SCAN+rVV10": 9.75, "r²SCAN": 9.79, "PBEsol": 10.41, "LDA": 10.09, "HSE06": 9.66}, "static_permittivity_11": {"r²SCAN+rVV10": 8.41, "r²SCAN": 8.44, "PBEsol": 8.96, "LDA": 8.72, "HSE06": 8.32}, "optical_permittivity_33": {"r²SCAN+rVV10": 4.78, "r²SCAN": 4.77, "PBEsol": 5.22, "LDA": 5.1, "HSE06": 4.64}, "optical_permittivity_11": {"r²SCAN+rVV10": 4.58, "r²SCAN": 4.57, "PBEsol": 4.98, "LDA": 4.87, "HSE06": 4.46}, "e33_C_per_m2": {"r²SCAN+rVV10": 1.37, "r²SCAN": 1.32, "PBEsol": 1.4, "LDA": 1.46, "HSE06": 1.37}, "e31_C_per_m2": {"r²SCAN+rVV10": -0.59, "r²SCAN": -0.57, "PBEsol": -0.61, "LDA": -0.64, "HSE06": -0.59}, "e15_C_per_m2": {"r²SCAN+rVV10": -0.36, "r²SCAN": -0.34, "PBEsol": -0.38, "LDA": -0.4, "HSE06": -0.36}, "d33_pm_per_V": {"r²SCAN+rVV10": 5.1, "r²SCAN": 4.9, "PBEsol": 5.7, "LDA": 5.7, "HSE06": 5.1}, "d31_pm_per_V": {"r²SCAN+rVV10": -2.3, "r²SCAN": -2.2, "PBEsol": -2.6, "LDA": -2.6, "HSE06": -2.3}, "d15_pm_per_V": {"r²SCAN+rVV10": -3.5, "r²SCAN": -3.3, "PBEsol": -4.0, "LDA": -4.0, "HSE06": -3.4}, "d33f_pm_per_V": {"r²SCAN+rVV10": 3.8, "r²SCAN": 3.68, "PBEsol": 4.15, "LDA": 4.11, "HSE06": 3.8}, "e31f_C_per_m2": {"r²SCAN+rVV10": -1.0, "r²SCAN": -0.95, "PBEsol": -1.04, "LDA": -1.09, "HSE06": -0.99}, "thickness_coupling_kt2_percent": {"r²SCAN+rVV10": 5.7, "r²SCAN": 5.3, "PBEsol": 5.9, "LDA": 6.3, "HSE06": 5.7}, "C33_GPa": {"r²SCAN+rVV10": 361, "r²SCAN": 360, "PBEsol": 338, "LDA": 355, "HSE06": 361}, "C11_GPa": {"r²SCAN+rVV10": 365, "r²SCAN": 363, "PBEsol": 340, "LDA": 357, "HSE06": 365}, "C12_GPa": {"r²SCAN+rVV10": 135, "r²SCAN": 132, "PBEsol": 130, "LDA": 137, "HSE06": 134}, "C13_GPa": {"r²SCAN+rVV10": 106, "r²SCAN": 104, "PBEsol": 104, "LDA": 110, "HSE06": 107}, "C44_GPa": {"r²SCAN+rVV10": 104, "r²SCAN": 104, "PBEsol": 95, "LDA": 99, "HSE06": 105}, "sound_speed_along_c_km_per_s": {"r²SCAN+rVV10": 9.6, "r²SCAN": 9.59, "PBEsol": 9.33, "LDA": 9.47, "HSE06": 9.6}, "gap_eV": {"r²SCAN+rVV10": 3.42, "r²SCAN": 3.43, "PBEsol": 2.84, "LDA": 3.05, "HSE06": 4.22}, "lattice_constants_A": {"r²SCAN+rVV10": [3.172, 5.102], "r²SCAN": [3.177, 5.11], "PBEsol": [3.179, 5.114], "LDA": [3.153, 5.074], "HSE06": [3.173, 5.098]}, "what_explains_them_in_r²SCAN+rVV10": {"c_over_a": 1.608, "mean_u": 0.3805, "least_and_most_buckling_of_a_column_A": [0.39, 0.69], "volume_per_cation_site_A3": 22.23, "density_g_per_cm3": 4.155, "by_element": {"Al": {"coordination": 4.0, "bond_A": 1.9, "bader_charge_e": 2.5, "born_charge_11_33_e": [2.56, 2.69], "shift_against_N_pm_per_MV_per_cm": 0.21, "shift_against_N_pm_per_percent_of_strain": 0.82}, "In": {"coordination": 4.0, "bond_A": 2.114, "bader_charge_e": 1.55, "born_charge_11_33_e": [2.64, 2.86], "shift_against_N_pm_per_MV_per_cm": 0.28, "shift_against_N_pm_per_percent_of_strain": 1.6}, "N": {"coordination": 3.8, "bond_A": 1.918, "bader_charge_e": -2.34, "born_charge_11_33_e": [-2.57, -2.72]}}, "largest_shear_stress_that_the_held_shape_leaves_GPa": 0.6, "effective_polar_frequency_11_33_per_cm": [630, 585], "ions'_part_of_the_permittivity_33": {"linear": 4.96, "between fields of ±1 MV/cm": 4.96}, "with_the_ions_clamped": {"e33_C_per_m2": -0.52, "C33_GPa": 450}, "ions'_part_of_e33_C_per_m2": {"linear": 1.89, "between strains of ±0.5%": 1.89}}}}, "changes": {"from": "AlN with In on 16.7% of the cation sites, stress-free", "the wurtzite phase's static permittivity along c": {"r²SCAN+rVV10": -0.03, "r²SCAN": -0.03, "PBEsol": -0.02, "LDA": -0.03, "HSE06": -0.03, "methods_agree_on_the_sign": "too close to tell"}, "the wurtzite phase's e33, in C/m²": {"r²SCAN+rVV10": 0.0, "r²SCAN": 0.0, "PBEsol": 0.0, "LDA": 0.01, "HSE06": 0.0, "methods_agree_on_the_sign": "too close to tell"}, "the wurtzite phase's d33 with its plane clamped, in pm/V": {"r²SCAN+rVV10": 0.0, "r²SCAN": 0.01, "PBEsol": 0.01, "LDA": 0.01, "HSE06": 0.01, "methods_agree_on_the_sign": "too close to tell"}, "the wurtzite phase's thickness coupling kt², in %": {"r²SCAN+rVV10": 0.0, "r²SCAN": 0.0, "PBEsol": 0.0, "LDA": 0.1, "HSE06": 0.0, "methods_agree_on_the_sign": "too close to tell"}, "the wurtzite phase's C33, in GPa": {"r²SCAN+rVV10": 0, "r²SCAN": 1, "PBEsol": 1, "LDA": 0, "HSE06": 1, "methods_agree_on_the_sign": "too close to tell"}}, "r²SCAN+rVV10_structure_of_the_wurtzite_phase": {"cell_A": [[9.517, 0.0, 0.0], [0.0, 10.989, 0.0], [0.0, 0.0, 10.204]], "fractional_positions": {"Al": "0.9967 0.0018 0.9951; 0.1570 0.2519 0.9996; 0.0040 0.1694 0.2495; 0.1613 0.4174 0.2544; 0.9971 0.0010 0.5048; 0.1625 0.2543 0.5001; 0.0031 0.1685 0.7492; 0.1611 0.4156 0.7450; 0.9954 0.4982 0.9984; 0.1569 0.7505 0.9991; 0.0012 0.6613 0.2479; 0.1631 0.9157 0.2513; 0.9970 0.5005 0.4990; 0.1594 0.7477 0.4991; 0.0017 0.6652 0.7491; 0.1610 0.9145 0.7505; 0.3288 0.1677 0.2561; 0.4982 0.2539 0.5027; 0.3255 0.1701 0.7480; 0.4998 0.4229 0.7408; 0.3275 0.6726 0.2589; 0.5017 0.9154 0.2569; 0.3283 0.5027 0.5054; 0.5043 0.7454 0.5001; 0.3281 0.6709 0.7418; 0.5022 0.9126 0.7481; 0.6747 0.9986 0.0017; 0.8411 0.2502 0.0040; 0.6679 0.1641 0.2553; 0.8367 0.4166 0.2486; 0.6706 0.9960 0.5027; 0.8374 0.2514 0.4955; 0.8382 0.4186 0.7488; 0.6788 0.5011 0.9939; 0.8397 0.7458 0.9952; 0.6720 0.6639 0.2537; 0.6723 0.5002 0.5044; 0.8359 0.7475 0.5036; 0.6715 0.6645 0.7453; 0.8355 0.9117 0.7497", "In": "0.3282 0.9992 0.0012; 0.5040 0.2511 0.9994; 0.5007 0.4217 0.2572; 0.3313 0.9990 0.4991; 0.3247 0.5027 0.9943; 0.5063 0.7473 0.0005; 0.6711 0.1659 0.7452; 0.8384 0.9150 0.2497", "N": "0.0168 0.0107 0.1804; 0.1678 0.2539 0.1894; 0.0014 0.1653 0.4374; 0.1629 0.4192 0.4424; 0.9988 0.0022 0.6920; 0.1639 0.2508 0.6853; 0.9989 0.1657 0.9378; 0.1452 0.4088 0.9302; 0.0006 0.4970 0.1878; 0.1637 0.7516 0.1891; 0.9974 0.6637 0.4366; 0.1461 0.9082 0.4358; 0.9997 0.5027 0.6863; 0.1619 0.7519 0.6847; 0.0009 0.6615 0.9377; 0.1458 0.9086 0.9342; 0.3324 0.9979 0.2143; 0.4990 0.2365 0.2062; 0.3302 0.1846 0.4392; 0.5007 0.4225 0.4649; 0.3316 0.9988 0.7093; 0.4842 0.2570 0.6880; 0.3145 0.1788 0.9304; 0.5167 0.4303 0.9263; 0.3147 0.5115 0.2030; 0.5010 0.7472 0.2102; 0.3305 0.6691 0.4461; 0.5170 0.9074 0.4398; 0.3272 0.5029 0.6927; 0.5011 0.7461 0.6890; 0.3156 0.6823 0.9246; 0.5178 0.9267 0.9298; 0.6533 0.0042 0.1870; 0.8347 0.2495 0.1940; 0.6674 0.1655 0.4464; 0.8330 0.4165 0.4364; 0.6685 0.9824 0.6849; 0.8522 0.2597 0.6803; 0.6894 0.1592 0.9511; 0.8361 0.4121 0.9378; 0.6825 0.5058 0.1814; 0.8357 0.7339 0.1819; 0.6716 0.6635 0.4421; 0.8355 0.9145 0.4571; 0.6725 0.4995 0.6888; 0.8375 0.7470 0.6902; 0.6871 0.6595 0.9290; 0.8352 0.9125 0.9413"}}, "run_times": ["one phase's search with PET-MAD, and its r²SCAN+rVV10 relaxations in our DFT code, 2 runs (96 atoms): 144 to 163 s each on 8 vCPUs (AMD EPYC).", "r²SCAN+rVV10 relaxations and responses to fields and strains, for 1 phase, in our DFT code (96 atoms): 49 s on one H200.", "the phases relaxed again in r²SCAN, in our DFT code, with steps from PET-MAD (96 atoms): 35 s on 8 vCPUs (AMD EPYC).", "r²SCAN relaxations and responses to fields and strains, for 1 phase, in our DFT code (96 atoms): 34 s on one H200.", "the phases relaxed again in PBEsol, in our DFT code, with steps from PET-MAD (96 atoms): 42 s on 8 vCPUs (AMD EPYC).", "PBEsol relaxations and responses to fields and strains, for 1 phase, in our DFT code (96 atoms): 28 s on one H200.", "the phases relaxed again in LDA, in our DFT code, with steps from PET-MAD (96 atoms): 54 s on 8 vCPUs (AMD EPYC).", "LDA relaxations and responses to fields and strains, for 1 phase, in our DFT code (96 atoms): 27 s on one H200.", "HSE06 relaxations and responses to fields and strains, for 1 phase, in our DFT code (96 atoms): 104 s on one H200."]}